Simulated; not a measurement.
{"series": "Ions by the loss of X from Ni(dmap)X, in the gas", "what_changes": "the ligand X", "about": "These values are gathered from the members' own records, and the series may have further members that aren't given here. A pair of members is compared in the methods that have both. The methods disagree on it if two put it in opposite orders, each by more than any stated margin, and it's otherwise too close to tell if one is within that margin. Signs are counted likewise. A percentage is null where the mean size is within the margin. Agreement between methods doesn't show that they're right.", "quantities": [{"quantity": "the threshold at 0 K of dissociative attachment, with the electron on what is lost, in eV", "methods_and_checks": ["A threshold is the least energy that an electron has to bring for the parts at rest, with no barrier or resonance calculated, and a negative one means that the step gives out energy. Single points in PySCF, in a triple-zeta basis with diffuse functions (quadruple zeta for CCSD(T)), on ωB97X-D3(BJ) structures, with a shared spin–orbit shift and, unless the value is vertical, zero-point energy. A member may never have been made. Each ion has the lowest form that any start reached. Other isomers weren't searched for, and may lie lower. Thresholds of attachment aren't checked against measurements."], "members": [{"member": "e⁻ + NiH(dmap) → Ni(dmap) + H⁻ (X = H)", "note": "In the reference determinant of B2GP-PLYP-D3(BJ), Ni(dmap) is a mixture of spins (⟨S²⟩ is 1.64, against 0.75 for a pure doublet), which makes B2GP-PLYP-D3(BJ) less sure. In B2GP-PLYP-D3(BJ), Ni(dmap) slid away from the electronic state that it started in.", "ωB97M-V": 2.07, "PBE0-D3(BJ)": 2.22, "r²SCAN-D4": 2.33, "B2GP-PLYP-D3(BJ)": 2.87}, {"member": "e⁻ + NiF(dmap) → Ni(dmap) + F⁻ (X = F)", "note": "In the reference determinant of B2GP-PLYP-D3(BJ), Ni(dmap) is a mixture of spins (⟨S²⟩ is 1.64, against 0.75 for a pure doublet), which makes B2GP-PLYP-D3(BJ) less sure. In B2GP-PLYP-D3(BJ), Ni(dmap) slid away from the electronic state that it started in.", "ωB97M-V": 1.95, "PBE0-D3(BJ)": 2.05, "r²SCAN-D4": 2.23, "B2GP-PLYP-D3(BJ)": 2.58}, {"member": "e⁻ + Ni(OH)(dmap) → Ni(dmap) + OH⁻ (X = OH, hydroxo)", "note": "In the reference determinant of B2GP-PLYP-D3(BJ), Ni(dmap) is a mixture of spins (⟨S²⟩ is 1.64, against 0.75 for a pure doublet), which makes B2GP-PLYP-D3(BJ) less sure. In B2GP-PLYP-D3(BJ), Ni(dmap) slid away from the electronic state that it started in.", "ωB97M-V": 2.43, "PBE0-D3(BJ)": 2.56, "r²SCAN-D4": 2.72, "B2GP-PLYP-D3(BJ)": 3.07}, {"member": "e⁻ + Ni(dmap)2 → Ni(dmap) + dmap⁻ (X = dmap, 1-dimethylamino-2-propoxo)", "note": "In the reference determinant of B2GP-PLYP-D3(BJ), Ni(dmap) is a mixture of spins (⟨S²⟩ is 1.64, against 0.75 for a pure doublet), which makes B2GP-PLYP-D3(BJ) less sure. In B2GP-PLYP-D3(BJ), Ni(dmap) slid away from the electronic state that it started in.", "ωB97M-V": 2.71, "PBE0-D3(BJ)": 2.62, "r²SCAN-D4": 2.94, "B2GP-PLYP-D3(BJ)": 3.49}], "agreement": {"margin": 0.05, "all methods": {"on_each_member's_sign": {"agree": 4, "disagree": 0}, "on_each_pair's_order": {"agree": 6, "disagree": 0}}, "PBE0-D3(BJ) against ωB97M-V": {"on_each_member's_sign": {"agree": 4, "disagree": 0}, "on_each_pair's_order": {"agree": 6, "disagree": 0}, "mean_difference": 0.0725, "mean_absolute_difference_as_percent_of_the_mean_size": 5.1, "mean_absolute_difference_in_changes_between_members_as_percent_of_their_mean_size": 28.4}, "r²SCAN-D4 against ωB97M-V": {"on_each_member's_sign": {"agree": 4, "disagree": 0}, "on_each_pair's_order": {"agree": 6, "disagree": 0}, "mean_difference": 0.265, "mean_absolute_difference_as_percent_of_the_mean_size": 11.6, "mean_absolute_difference_in_changes_between_members_as_percent_of_their_mean_size": 7.6}, "B2GP-PLYP-D3(BJ) against ωB97M-V": {"on_each_member's_sign": {"agree": 4, "disagree": 0}, "on_each_pair's_order": {"agree": 6, "disagree": 0}, "mean_difference": 0.713, "mean_absolute_difference_as_percent_of_the_mean_size": 31.1, "mean_absolute_difference_in_changes_between_members_as_percent_of_their_mean_size": 24.6}}}, {"quantity": "the threshold at 0 K of dissociative ionisation, in eV", "methods_and_checks": ["A threshold is the least energy that an electron has to bring for the parts at rest, with no barrier or resonance calculated, and a negative one means that the step gives out energy. Single points in PySCF, in a triple-zeta basis with diffuse functions (quadruple zeta for CCSD(T)), on ωB97X-D3(BJ) structures, with a shared spin–orbit shift and, unless the value is vertical, zero-point energy. A member may never have been made. Each ion has the lowest form that any start reached. Other isomers weren't searched for, and may lie lower. The check that follows covers only the members that are marked as within it. On 16 measured thresholds of dissociative ionisation (of halomethanes, three hydrides and three carbonyls), ωB97M-V is off by a mean of 0.25 eV (2.1%), which passes the limit of 3% that was set beforehand, as do its trends."], "members": [{"member": "e⁻ + NiH(dmap) → Ni(dmap)⁺ + H + 2 e⁻ (X = H)", "ωB97M-V": 9.26, "PBE0-D3(BJ)": 9.07, "r²SCAN-D4": 9.17, "B2GP-PLYP-D3(BJ)": 9.19}, {"member": "e⁻ + NiF(dmap) → Ni(dmap)⁺ + F + 2 e⁻ (X = F)", "ωB97M-V": 11.71, "PBE0-D3(BJ)": 11.54, "r²SCAN-D4": 11.67, "B2GP-PLYP-D3(BJ)": 11.74}, {"member": "e⁻ + Ni(OH)(dmap) → Ni(dmap)⁺ + OH + 2 e⁻ (X = OH, hydroxo)", "ωB97M-V": 10.56, "PBE0-D3(BJ)": 10.41, "r²SCAN-D4": 10.5, "B2GP-PLYP-D3(BJ)": 10.62}, {"member": "e⁻ + Ni(dmap)2 → Ni(dmap)⁺ + dmap + 2 e⁻ (X = dmap, 1-dimethylamino-2-propoxo)", "ωB97M-V": 10.93, "PBE0-D3(BJ)": 10.52, "r²SCAN-D4": 10.66, "B2GP-PLYP-D3(BJ)": 11.19}], "agreement": {"margin": 0.05, "all methods": {"on_each_member's_sign": {"agree": 4, "disagree": 0}, "on_each_pair's_order": {"agree": 6, "disagree": 0}}, "PBE0-D3(BJ) against ωB97M-V": {"on_each_member's_sign": {"agree": 4, "disagree": 0}, "on_each_pair's_order": {"agree": 6, "disagree": 0}, "mean_difference": -0.23, "mean_absolute_difference_as_percent_of_the_mean_size": 2.2, "mean_absolute_difference_in_changes_between_members_as_percent_of_their_mean_size": 10.4}, "r²SCAN-D4 against ωB97M-V": {"on_each_member's_sign": {"agree": 4, "disagree": 0}, "on_each_pair's_order": {"agree": 6, "disagree": 0}, "mean_difference": -0.115, "mean_absolute_difference_as_percent_of_the_mean_size": 1.1, "mean_absolute_difference_in_changes_between_members_as_percent_of_their_mean_size": 9.3}, "B2GP-PLYP-D3(BJ) against ωB97M-V": {"on_each_member's_sign": {"agree": 4, "disagree": 0}, "on_each_pair's_order": {"agree": 6, "disagree": 0}, "mean_difference": 0.07, "mean_absolute_difference_as_percent_of_the_mean_size": 1.0, "mean_absolute_difference_in_changes_between_members_as_percent_of_their_mean_size": 13.2}}}, {"quantity": "the threshold at 0 K of dissociative attachment, with the electron on what remains, in eV", "methods_and_checks": ["A threshold is the least energy that an electron has to bring for the parts at rest, with no barrier or resonance calculated, and a negative one means that the step gives out energy. Single points in PySCF, in a triple-zeta basis with diffuse functions (quadruple zeta for CCSD(T)), on ωB97X-D3(BJ) structures, with a shared spin–orbit shift and, unless the value is vertical, zero-point energy. A member may never have been made. Each ion has the lowest form that any start reached. Other isomers weren't searched for, and may lie lower. Thresholds of attachment aren't checked against measurements."], "members": [{"member": "e⁻ + NiH(dmap) → Ni(dmap)⁻ + H (X = H)", "note": "The methods disagree on the spin of Ni(dmap)⁻: the singlet is lower in B2GP-PLYP-D3(BJ), by up to 0.66 eV. The relaxed Ni(dmap)⁻ is taken as the triplet in every method. In B2GP-PLYP-D3(BJ), Ni(dmap)⁻ slid away from the electronic state that it started in.", "ωB97M-V": 2.57, "PBE0-D3(BJ)": 2.42, "r²SCAN-D4": 2.51, "B2GP-PLYP-D3(BJ)": 2.86}, {"member": "e⁻ + NiF(dmap) → Ni(dmap)⁻ + F (X = F)", "note": "The methods disagree on the spin of Ni(dmap)⁻: the singlet is lower in B2GP-PLYP-D3(BJ), by up to 0.66 eV. The relaxed Ni(dmap)⁻ is taken as the triplet in every method. In B2GP-PLYP-D3(BJ), Ni(dmap)⁻ slid away from the electronic state that it started in.", "ωB97M-V": 5.02, "PBE0-D3(BJ)": 4.88, "r²SCAN-D4": 5.02, "B2GP-PLYP-D3(BJ)": 5.41}, {"member": "e⁻ + Ni(OH)(dmap) → Ni(dmap)⁻ + OH (X = OH, hydroxo)", "note": "The methods disagree on the spin of Ni(dmap)⁻: the singlet is lower in B2GP-PLYP-D3(BJ), by up to 0.66 eV. The relaxed Ni(dmap)⁻ is taken as the triplet in every method. In B2GP-PLYP-D3(BJ), Ni(dmap)⁻ slid away from the electronic state that it started in.", "ωB97M-V": 3.88, "PBE0-D3(BJ)": 3.75, "r²SCAN-D4": 3.84, "B2GP-PLYP-D3(BJ)": 4.28}, {"member": "e⁻ + Ni(dmap)2 → Ni(dmap)⁻ + dmap (X = dmap, 1-dimethylamino-2-propoxo)", "note": "The methods disagree on the spin of Ni(dmap)⁻: the singlet is lower in B2GP-PLYP-D3(BJ), by up to 0.66 eV. The relaxed Ni(dmap)⁻ is taken as the triplet in every method. The double hybrid lies 0.61 eV outside the other functionals' range for this value. Either side may be wrong, as where one determinant describes a species badly. Its own record has more doubts.", "ωB97M-V": 4.25, "PBE0-D3(BJ)": 3.86, "r²SCAN-D4": 4.0, "B2GP-PLYP-D3(BJ)": 4.86}], "agreement": {"margin": 0.05, "all methods": {"on_each_member's_sign": {"agree": 4, "disagree": 0}, "on_each_pair's_order": {"agree": 6, "disagree": 0}}, "PBE0-D3(BJ) against ωB97M-V": {"on_each_member's_sign": {"agree": 4, "disagree": 0}, "on_each_pair's_order": {"agree": 6, "disagree": 0}, "mean_difference": -0.202, "mean_absolute_difference_as_percent_of_the_mean_size": 5.2, "mean_absolute_difference_in_changes_between_members_as_percent_of_their_mean_size": 10.2}, "r²SCAN-D4 against ωB97M-V": {"on_each_member's_sign": {"agree": 4, "disagree": 0}, "on_each_pair's_order": {"agree": 6, "disagree": 0}, "mean_difference": -0.0875, "mean_absolute_difference_as_percent_of_the_mean_size": 2.2, "mean_absolute_difference_in_changes_between_members_as_percent_of_their_mean_size": 10.0}, "B2GP-PLYP-D3(BJ) against ωB97M-V": {"on_each_member's_sign": {"agree": 4, "disagree": 0}, "on_each_pair's_order": {"agree": 6, "disagree": 0}, "mean_difference": 0.423, "mean_absolute_difference_as_percent_of_the_mean_size": 10.8, "mean_absolute_difference_in_changes_between_members_as_percent_of_their_mean_size": 12.6}}}]}